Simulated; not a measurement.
{"formula": "Sr2AgAu6Si", "space_group": "C2/m", "property": "plasma frequency and Fermi velocity", "method": {"name": "r²SCAN", "program": "The DFT code and BoltzTraP2 26.3.1", "known_error": "In our tests on 28 metals, its plasma frequencies missed the measured ones by 13% in the median and were mostly too high, most of all in the magnets Fe and FeSn, at 1.7 and 2.6 times the measured."}, "notes": ["BoltzTraP2 interpolated the bands from 1814 irreducible k-points. The sums over the Fermi surface are at 300 K, without spin–orbit coupling. The plasma frequency is Drude's, unscreened. All electrons are taken to have one mean free path λ, which isn't calculated. Correlations that make electrons heavier are left out."], "structure": {"cell": {"a": 12.174, "b": 5.642, "c": 8.743, "beta": 129.25}, "sites": [["Sr", "4i", 0.2694, 0, 0.8142], ["Ag", "2a", 0, 0, 0], ["Au", "4i", 0.2512, 0, 0.382], ["Au", "8j", 0.006, 0.2472, 0.275], ["Si", "2d", 0, 0.5, 0.5]], "relaxed_in": "r²SCAN", "starting_structure": "a calculated one from the Alexandria database"}, "values": {"plasma_frequency_eV": 4.0, "rms_fermi_velocity_1e5_m_per_s": 6.35, "resistivity_times_mean_free_path_1e-16_ohm_m2": 20.8, "lowest_plasma_frequency_eV": 3.03, "highest_plasma_frequency_eV": 4.82, "resistivity_times_mean_free_path_along_best_axis_1e-16_ohm_m2": 15.4, "resistivity_times_mean_free_path_along_worst_axis_1e-16_ohm_m2": 34.1}, "ground_state": {"method": "r²SCAN", "program": "dft", "energy_above_hull_meV_per_atom": 103, "magnetic_order": "none"}, "notes_on_the_results": {"notes": ["The plasma frequency is 4.82 eV at 6° from [10−1], 3.95 along b and 3.03 at 18° from [101], with a root mean square of 4.00. On their own k-mesh, these sums have 0.35 states per eV and atom at the Fermi level.", "The resistivity times λ is 15.4 × 10⁻¹⁶ Ω m² at 6° from [10−1], 20.1 along b and 34.1 at 18° from [101], with a harmonic mean of 20.8."]}, "run_times": {"this_property": ["r²SCAN single point with band energies, 8 runs (10 atoms, 240 k-points): from 18 s to 78 s (both of those: bands at 320 k-points) on 16 vCPUs, summing to 5.6 min.", "BoltzTraP2, band interpolation and Boltzmann transport, 4 runs (10 atoms, 5 bands): from 4 s (95 irreducible k-points) to 16 s (1,814 irreducible k-points) on 4 vCPUs (AMD EPYC), summing to 32 s.", "Together these used 92 vCPU-minutes."]}}